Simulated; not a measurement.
{"formula": "NdMoBO6", "space_group": "P2_1/c", "property": "infrared spectrum", "method": {"name": "r²SCAN, from the harmonic vibrations at Γ and the Born charges", "program": "our DFT code", "known_error": "In our tests of r²SCAN on 200 measured infrared and Raman lines of 41 crystals, half of the frequencies were within 1.6% and nine in ten within 7%, soft ones worst, but no intensity was compared with a measurement; none of those tests used our PAW files with 4f in the core."}, "notes": ["By symmetry, the optical modes are 27Ag + 27Bg, seen in Raman spectra alone; and 26Au + 25Bu, seen in infrared spectra alone.", "Only a few kinds of bond are examined in naming a mode's motion, so it may also stretch others.", "The lines are at their harmonic, transverse frequencies. Stability away from Γ wasn't calculated. Intensities are areas, averaged over directions and for a mole of the formula as it's written. A relative one has the largest as 100, and is null where symmetry forbids the line. Brackets give the direction of the field that is absorbed. Only the main shares of the kinetic energy are given.", "The remaining notes are on the crystal's structure and ground state.", "Nd is calculated as trivalent, with its 4f electrons held in the core, so their moment and levels are left out. Its PAW file is pslibrary's, regenerated with an added f projector that was set by agreement with VASP.", "The gap in r²SCAN is usually too narrow, but the 4f levels that are left out, above all Pr's and Tb's, can really lie inside a wide gap, and make the real one narrower still."], "structure": {"cell": {"a": 10.204, "b": 4.137, "c": 11.905, "beta": 116.6}, "sites": [["Nd", "4e", 0.1958, 0.2073, 0.0292], ["Mo", "4e", 0.3541, 0.6981, 0.8167], ["B", "4e", 0.0024, 0.6654, 0.8088], ["O", "4e", 0.0016, 0.7274, 0.4137], ["O", "4e", 0.0321, 0.1609, 0.3012], ["O", "4e", 0.2627, 0.7162, 0.4108], ["O", "4e", 0.2572, 0.7128, 0.1488], ["O", "4e", 0.3369, 0.2231, 0.2999], ["O", "4e", 0.4572, 0.2263, 0.1076]], "relaxed_in": "r²SCAN", "starting_structure": "a measured one from the Crystallography Open Database"}, "values": {"infrared_active_lines": 51, "strongest_line_cm-1": 1383, "its_intensity_km_per_mol": 1382, "total_intensity_km_per_mol": 8670, "highest_polar_longitudinal_frequency_cm-1": 1451, "lines": [{"frequency_cm-1": 55, "symmetry": "Ag", "relative_intensity": null, "raman_active": true, "kinetic_energy": "Nd 43%, Mo 34%, O 24%"}, {"frequency_cm-1": 57, "symmetry": "Bu (⊥ b)", "relative_intensity": 2, "raman_active": false, "kinetic_energy": "Nd 49%, Mo 30%, O 21%"}, {"frequency_cm-1": 64, "symmetry": "Bg", "relative_intensity": null, "raman_active": true, "kinetic_energy": "Nd 62%, Mo 25%"}, {"frequency_cm-1": 76, "symmetry": "Bg", "relative_intensity": null, "raman_active": true, "kinetic_energy": "Nd 41%, O 30%, Mo 24%"}, {"frequency_cm-1": 76, "symmetry": "Au (∥ b)", "relative_intensity": 0, "raman_active": false, "kinetic_energy": "Nd 64%, O 19%, Mo 16%"}, {"frequency_cm-1": 87, "symmetry": "Bg", "relative_intensity": null, "raman_active": true, "kinetic_energy": "Mo 38%, Nd 30%, O 30%"}, {"frequency_cm-1": 89, "symmetry": "Ag", "relative_intensity": null, "raman_active": true, "kinetic_energy": "Nd 53%, Mo 27%, O 20%"}, {"frequency_cm-1": 98, "symmetry": "Au (∥ b)", "relative_intensity": 0, "raman_active": false, "kinetic_energy": "O 49%, Mo 41%"}, {"frequency_cm-1": 106, "symmetry": "Bu (⊥ b)", "relative_intensity": 4, "raman_active": false, "kinetic_energy": "Nd 59%, O 23%, Mo 17%"}, {"frequency_cm-1": 114, "symmetry": "Au (∥ b)", "relative_intensity": 0, "raman_active": false, "kinetic_energy": "O 47%, Mo 39%"}, {"frequency_cm-1": 114, "symmetry": "Ag", "relative_intensity": null, "raman_active": true, "kinetic_energy": "Nd 54%, Mo 23%, O 23%"}, {"frequency_cm-1": 118, "symmetry": "Bu (⊥ b)", "relative_intensity": 4, "raman_active": false, "kinetic_energy": "Mo 42%, O 34%, Nd 23%"}, {"frequency_cm-1": 119, "symmetry": "Au (∥ b)", "relative_intensity": 10, "raman_active": false, "kinetic_energy": "O 44%, Nd 39%"}, {"frequency_cm-1": 124, "symmetry": "Ag", "relative_intensity": null, "raman_active": true, "kinetic_energy": "O 47%, Mo 34%, Nd 17%"}, {"frequency_cm-1": 124, "symmetry": "Bg", "relative_intensity": null, "raman_active": true, "kinetic_energy": "Nd 37%, Mo 35%, O 25%"}, {"frequency_cm-1": 129, "symmetry": "Ag", "relative_intensity": null, "raman_active": true, "kinetic_energy": "O 51%, Mo 33%, Nd 15%"}, {"frequency_cm-1": 131, "symmetry": "Ag", "relative_intensity": null, "raman_active": true, "kinetic_energy": "O 60%, Nd 20%, Mo 20%"}, {"frequency_cm-1": 138, "symmetry": "Bg", "relative_intensity": null, "raman_active": true, "kinetic_energy": "O 35%, Nd 32%, Mo 28%"}, {"frequency_cm-1": 151, "symmetry": "Au (∥ b)", "relative_intensity": 0, "raman_active": false, "kinetic_energy": "Nd 37%, Mo 35%, O 27%"}, {"frequency_cm-1": 153, "symmetry": "Bu (⊥ b)", "relative_intensity": 16, "raman_active": false, "kinetic_energy": "Nd 49%, Mo 27%, O 24%"}, {"frequency_cm-1": 159, "symmetry": "Bg", "relative_intensity": null, "raman_active": true, "kinetic_energy": "O 41%, Nd 39%, Mo 19%"}, {"frequency_cm-1": 160, "symmetry": "Bu (⊥ b)", "relative_intensity": 4, "raman_active": false, "kinetic_energy": "O 83%"}, {"frequency_cm-1": 165, "symmetry": "Ag", "relative_intensity": null, "raman_active": true, "kinetic_energy": "O 57%, Nd 16%"}, {"frequency_cm-1": 167, "symmetry": "Au (∥ b)", "relative_intensity": 0, "raman_active": false, "kinetic_energy": "Nd 75%"}, {"frequency_cm-1": 168, "symmetry": "Ag", "relative_intensity": null, "raman_active": true, "kinetic_energy": "Nd 65%, O 27%"}, {"frequency_cm-1": 174, "symmetry": "Au (∥ b)", "relative_intensity": 0, "raman_active": false, "kinetic_energy": "O 86%"}, {"frequency_cm-1": 175, "symmetry": "Bg", "relative_intensity": null, "raman_active": true, "kinetic_energy": "O 71%, Nd 15%"}, {"frequency_cm-1": 177, "symmetry": "Bu (⊥ b)", "relative_intensity": 0, "raman_active": false, "kinetic_energy": "O 81%"}, {"frequency_cm-1": 187, "symmetry": "Bg", "relative_intensity": null, "raman_active": true, "kinetic_energy": "O 68%, Nd 19%"}, {"frequency_cm-1": 215, "symmetry": "Bu (⊥ b)", "relative_intensity": 11, "raman_active": false, "kinetic_energy": "O 73%"}, {"frequency_cm-1": 218, "symmetry": "Ag", "relative_intensity": null, "raman_active": true, "kinetic_energy": "O 96%"}, {"frequency_cm-1": 219, "symmetry": "Bg", "relative_intensity": null, "raman_active": true, "kinetic_energy": "O 87%"}, {"frequency_cm-1": 223, "symmetry": "Au (∥ b)", "relative_intensity": 0, "raman_active": false, "kinetic_energy": "O 92%"}, {"frequency_cm-1": 225, "symmetry": "Bg", "relative_intensity": null, "raman_active": true, "kinetic_energy": "O 72%, B 16%"}, {"frequency_cm-1": 227, "symmetry": "Ag", "relative_intensity": null, "raman_active": true, "kinetic_energy": "O 92%"}, {"frequency_cm-1": 240, "symmetry": "Bu (⊥ b)", "relative_intensity": 7, "raman_active": false, "kinetic_energy": "O 92%"}, {"frequency_cm-1": 240, "symmetry": "Au (∥ b)", "relative_intensity": 0, "raman_active": false, "kinetic_energy": "O 94%"}, {"frequency_cm-1": 248, "symmetry": "Ag", "relative_intensity": null, "raman_active": true, "kinetic_energy": "O 92%"}, {"frequency_cm-1": 251, "symmetry": "Au (∥ b)", "relative_intensity": 1, "raman_active": false, "kinetic_energy": "O 90%"}, {"frequency_cm-1": 258, "symmetry": "Bu (⊥ b)", "relative_intensity": 5, "raman_active": false, "kinetic_energy": "O 85%"}, {"frequency_cm-1": 271, "symmetry": "Bg", "relative_intensity": null, "raman_active": true, "kinetic_energy": "O 91%"}, {"frequency_cm-1": 275, "symmetry": "Ag", "relative_intensity": null, "raman_active": true, "kinetic_energy": "O 90%"}, {"frequency_cm-1": 276, "symmetry": "Bg", "relative_intensity": null, "raman_active": true, "kinetic_energy": "O 99%"}, {"frequency_cm-1": 286, "symmetry": "Au (∥ b)", "relative_intensity": 0, "raman_active": false, "kinetic_energy": "O 96%"}, {"frequency_cm-1": 297, "symmetry": "Bu (⊥ b)", "relative_intensity": 0, "raman_active": false, "kinetic_energy": "O 99%"}, {"frequency_cm-1": 298, "symmetry": "Au (∥ b)", "relative_intensity": 0, "raman_active": false, "kinetic_energy": "O 87%"}, {"frequency_cm-1": 301, "symmetry": "Ag", "relative_intensity": null, "raman_active": true, "kinetic_energy": "O 90%"}, {"frequency_cm-1": 311, "symmetry": "Bu (⊥ b)", "relative_intensity": 0, "raman_active": false, "kinetic_energy": "O 88%"}, {"frequency_cm-1": 314, "symmetry": "Au (∥ b)", "relative_intensity": 8, "raman_active": false, "kinetic_energy": "O 87%"}, {"frequency_cm-1": 329, "symmetry": "Bg", "relative_intensity": null, "raman_active": true, "kinetic_energy": "O 92%"}, {"frequency_cm-1": 332, "symmetry": "Ag", "relative_intensity": null, "raman_active": true, "kinetic_energy": "O 87%"}, {"frequency_cm-1": 338, "symmetry": "Bu (⊥ b)", "relative_intensity": 0, "raman_active": false, "kinetic_energy": "O 92%"}, {"frequency_cm-1": 339, "symmetry": "Bg", "relative_intensity": null, "raman_active": true, "kinetic_energy": "O 86%"}, {"frequency_cm-1": 347, "symmetry": "Bu (⊥ b)", "relative_intensity": 2, "raman_active": false, "kinetic_energy": "O 91%"}, {"frequency_cm-1": 349, "symmetry": "Bg", "relative_intensity": null, "raman_active": true, "kinetic_energy": "O 82%, Mo 17%"}, {"frequency_cm-1": 354, "symmetry": "Bu (⊥ b)", "relative_intensity": 1, "raman_active": false, "kinetic_energy": "O 78%, Mo 19%"}, {"frequency_cm-1": 357, "symmetry": "Bu (⊥ b)", "relative_intensity": 16, "raman_active": false, "kinetic_energy": "O 79%, Mo 20%"}, {"frequency_cm-1": 362, "symmetry": "Au (∥ b)", "relative_intensity": 1, "raman_active": false, "kinetic_energy": "O 80%, Mo 17%"}, {"frequency_cm-1": 366, "symmetry": "Ag", "relative_intensity": null, "raman_active": true, "kinetic_energy": "O 86%"}, {"frequency_cm-1": 370, "symmetry": "Au (∥ b)", "relative_intensity": 0, "raman_active": false, "kinetic_energy": "O 85%"}, {"frequency_cm-1": 373, "symmetry": "Bg", "relative_intensity": null, "raman_active": true, "kinetic_energy": "O 89%"}, {"frequency_cm-1": 375, "symmetry": "Bg", "relative_intensity": null, "raman_active": true, "kinetic_energy": "O 86%"}, {"frequency_cm-1": 377, "symmetry": "Ag", "relative_intensity": null, "raman_active": true, "kinetic_energy": "O 86%"}, {"frequency_cm-1": 387, "symmetry": "Au (∥ b)", "relative_intensity": 2, "raman_active": false, "kinetic_energy": "O 82%"}, {"frequency_cm-1": 394, "symmetry": "Ag", "relative_intensity": null, "raman_active": true, "kinetic_energy": "O 86%"}, {"frequency_cm-1": 430, "symmetry": "Au (∥ b)", "relative_intensity": 31, "raman_active": false, "kinetic_energy": "O 91%"}, {"frequency_cm-1": 433, "symmetry": "Bu (⊥ b)", "relative_intensity": 2, "raman_active": false, "kinetic_energy": "O 90%"}, {"frequency_cm-1": 433, "symmetry": "Ag", "relative_intensity": null, "raman_active": true, "kinetic_energy": "O 89%"}, {"frequency_cm-1": 436, "symmetry": "Bg", "relative_intensity": null, "raman_active": true, "kinetic_energy": "O 90%"}, {"frequency_cm-1": 588, "symmetry": "Au (∥ b)", "relative_intensity": 0, "raman_active": false, "kinetic_energy": "B 76%, O 22%"}, {"frequency_cm-1": 589, "symmetry": "Ag", "relative_intensity": null, "raman_active": true, "kinetic_energy": "B 74%, O 24%"}, {"frequency_cm-1": 633, "symmetry": "Au (∥ b)", "relative_intensity": 5, "raman_active": false, "kinetic_energy": "O 68%, B 32%"}, {"frequency_cm-1": 640, "symmetry": "Ag", "relative_intensity": null, "raman_active": true, "kinetic_energy": "O 68%, B 32%"}, {"frequency_cm-1": 646, "symmetry": "Bu (⊥ b)", "relative_intensity": 48, "raman_active": false, "kinetic_energy": "O 53%, B 46%"}, {"frequency_cm-1": 650, "symmetry": "Bg", "relative_intensity": null, "raman_active": true, "kinetic_energy": "O 51%, B 48%"}, {"frequency_cm-1": 712, "symmetry": "Bu (⊥ b)", "relative_intensity": 52, "raman_active": false, "kinetic_energy": "O 81%"}, {"frequency_cm-1": 725, "symmetry": "Bg", "relative_intensity": null, "raman_active": true, "kinetic_energy": "O 78%, B 19%"}, {"frequency_cm-1": 731, "symmetry": "Ag", "relative_intensity": null, "raman_active": true, "kinetic_energy": "O 80%, Mo 15%"}, {"frequency_cm-1": 746, "symmetry": "Au (∥ b)", "relative_intensity": 7, "raman_active": false, "kinetic_energy": "O 89%"}, {"frequency_cm-1": 749, "symmetry": "Bu (⊥ b)", "relative_intensity": 57, "raman_active": false, "kinetic_energy": "O 75%"}, {"frequency_cm-1": 752, "symmetry": "Au (∥ b)", "relative_intensity": 13, "raman_active": false, "kinetic_energy": "O 84%, Mo 16%"}, {"frequency_cm-1": 753, "symmetry": "Ag", "relative_intensity": null, "raman_active": true, "kinetic_energy": "O 85%"}, {"frequency_cm-1": 775, "symmetry": "Bg", "relative_intensity": null, "raman_active": true, "kinetic_energy": "O 87%"}, {"frequency_cm-1": 800, "symmetry": "Bu (⊥ b)", "relative_intensity": 10, "raman_active": false, "kinetic_energy": "O 86%"}, {"frequency_cm-1": 801, "symmetry": "Ag", "relative_intensity": null, "raman_active": true, "kinetic_energy": "O 87%"}, {"frequency_cm-1": 806, "symmetry": "Au (∥ b)", "relative_intensity": 68, "raman_active": false, "kinetic_energy": "O 86%"}, {"frequency_cm-1": 820, "symmetry": "Bg", "relative_intensity": null, "raman_active": true, "kinetic_energy": "O 76%"}, {"frequency_cm-1": 828, "symmetry": "Ag", "relative_intensity": null, "raman_active": true, "kinetic_energy": "O 79%, Mo 20%"}, {"frequency_cm-1": 846, "symmetry": "Bg", "relative_intensity": null, "raman_active": true, "kinetic_energy": "O 84%"}, {"frequency_cm-1": 873, "symmetry": "Bu (⊥ b)", "relative_intensity": 16, "raman_active": false, "kinetic_energy": "O 89%"}, {"frequency_cm-1": 881, "symmetry": "Au (∥ b)", "relative_intensity": 0, "raman_active": false, "kinetic_energy": "O 84%"}, {"frequency_cm-1": 917, "symmetry": "Ag", "relative_intensity": null, "raman_active": true, "kinetic_energy": "O 98%"}, {"frequency_cm-1": 925, "symmetry": "Au (∥ b)", "relative_intensity": 0, "raman_active": false, "kinetic_energy": "O 93%"}, {"frequency_cm-1": 935, "symmetry": "Bg", "relative_intensity": null, "raman_active": true, "kinetic_energy": "O 93%"}, {"frequency_cm-1": 947, "symmetry": "Bu (⊥ b)", "relative_intensity": 38, "raman_active": false, "kinetic_energy": "O 88%"}, {"frequency_cm-1": 1073, "symmetry": "Bu (⊥ b)", "relative_intensity": 0, "raman_active": false, "kinetic_energy": "O 100%", "motion": "stretches B–O"}, {"frequency_cm-1": 1075, "symmetry": "Bg", "relative_intensity": null, "raman_active": true, "kinetic_energy": "O 100%", "motion": "stretches B–O"}, {"frequency_cm-1": 1167, "symmetry": "Ag", "relative_intensity": null, "raman_active": true, "kinetic_energy": "B 53%, O 47%", "motion": "stretches B–O"}, {"frequency_cm-1": 1167, "symmetry": "Au (∥ b)", "relative_intensity": 66, "raman_active": false, "kinetic_energy": "B 53%, O 47%", "motion": "stretches B–O"}, {"frequency_cm-1": 1212, "symmetry": "Bg", "relative_intensity": null, "raman_active": true, "kinetic_energy": "B 87%", "motion": "stretches B–O"}, {"frequency_cm-1": 1216, "symmetry": "Bu (⊥ b)", "relative_intensity": 7, "raman_active": false, "kinetic_energy": "B 87%", "motion": "stretches B–O"}, {"frequency_cm-1": 1383, "symmetry": "Bu (⊥ b)", "relative_intensity": 100, "raman_active": false, "kinetic_energy": "B 72%, O 28%", "motion": "stretches B–O"}, {"frequency_cm-1": 1446, "symmetry": "Au (∥ b)", "relative_intensity": 6, "raman_active": false, "kinetic_energy": "B 71%, O 29%", "motion": "stretches B–O"}, {"frequency_cm-1": 1453, "symmetry": "Ag", "relative_intensity": null, "raman_active": true, "kinetic_energy": "B 71%, O 29%", "motion": "stretches B–O"}, {"frequency_cm-1": 1462, "symmetry": "Bg", "relative_intensity": null, "raman_active": true, "kinetic_energy": "B 69%, O 31%", "motion": "stretches B–O"}]}, "ground_state": {"method": "r²SCAN", "program": "our DFT code", "energy_above_hull_meV_per_atom": 14, "magnetic_order_without_4f_moments": "none"}, "notes_on_the_results": {"notes": ["The Born charges, as means over directions and each element's atoms, are 4.59 for Nd, 4.73 for Mo, 2.51 for B and −1.97 for O. A line's dipole needn't follow from the mean Born charges, since their principal values run from 1.65 to 3.02 for B and from −3.95 to −0.67 for O."]}, "run_times": {"this_property": ["Our DFT code, r²SCAN DFPT Γ-point phonons, permittivity and Born charges with their ground state (36 atoms, 24 k-points, 96-point k-mesh for the field's response in a reduced basis): 4.5 min on one H100 GPU."]}}